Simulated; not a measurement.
{"formula": "Na2In3GaBr6", "space_group": "C2/m", "property": "band gap", "method": {"name": "HSE06, without phonons or spin–orbit coupling, but for the values that name the coupling", "program": "dft", "known_error": "In our tests on 31 oxides and halides of Zn, Cd, Ga, In, Ge, Sn or Sb, HSE06's gap was nearly always narrower than the measured one, by 0.55 eV on average."}, "notes": ["Coordinates of k are in the reciprocal axes of the conventional cell."], "values": {"band_gap_eV": 2.13, "gap_type": "indirect", "valence_top_at": "zone-boundary point k = (1, 0, 0)", "conduction_bottom_at": "zone-boundary point k = (0.5, 0.5, 0)", "least_direct_gap_eV": 2.2, "least_direct_gap_at": "zone-boundary point k = (1, 0, 0)", "band_gap_with_spin_orbit_eV": 2.11}, "structure": {"cell": {"a": 19.667, "b": 4.334, "c": 9.079, "beta": 106.58}, "sites": [["Na", "4i", 0.3299, 0, 0.1687], ["In", "2a", 0, 0, 0], ["In", "4i", 0.335, 0, 0.6792], ["Ga", "2c", 0, 0, 0.5], ["Br", "4i", 0.1696, 0, 0.6028], ["Br", "4i", 0.1745, 0, 0.0604], ["Br", "4i", 0.4845, 0, 0.2541]], "relaxed_in": "r²SCAN+rVV10", "starting_structure": "a calculated one from the Alexandria database"}, "ground_state": {"method": "r²SCAN+rVV10", "program": "dft", "energy_above_hull_meV_per_atom": 82, "band_gap_eV": 1.73, "magnetic_order": "none"}, "notes_on_the_results": {"notes": ["The gap with spin–orbit coupling is HSE06's, less the 0.02 eV that the coupling takes from the gap in r²SCAN on this structure."]}, "run_times": {"this_property": ["HSE06 single point with band energies (12 atoms, 36 k-points, bands at 2 k-points): 26 s on 16 vCPUs (Intel Xeon).", "r²SCAN single point, 2 runs (12 atoms): 12 s (24 k-points) and 26 s (108 k-points) on 4 vCPUs (Intel Xeon).", "r²SCAN single point with band energies (12 atoms, 24 k-points, bands at 66 k-points): 7 s on 16 vCPUs (Intel Xeon).", "r²SCAN single point with band energies (12 atoms, 24 k-points, bands at 28 k-points): 21 s on 4 vCPUs (Intel Xeon).", "r²SCAN+SOC single point with band energies (12 atoms, 24 k-points, with a search for the band edges over many further k-points): 16 s on 16 vCPUs (Intel Xeon).", "Together these used 17 vCPU-minutes.", "Of these, the runs added for a study of the band edges with spin–orbit coupling (methods run: r²SCAN, r²SCAN+SOC) used 10 vCPU-minutes.", "A calculation may also rest on runs that weren't added for it."]}}